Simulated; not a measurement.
{"formula": "(H3O)K(HSO4)2", "space_group": "P2_1/c", "property": "electric field gradients and quadrupole couplings", "method": {"name": "r²SCAN", "program": "dft", "known_error": "In our tests on 74 crystals, 83 quadrupole couplings of various elements lay typically 10% from the measured ones, and within 25% four times in five, though small ones can be far off."}, "notes": ["The gradients are for atoms at rest. Vzz is the tensor's principal value of largest size. A coupling is the size of eQVzz/h, for the isotope's tabulated quadrupole moment Q (Stone, IAEA, INDC(NDS)-0833, 2021). A site's number counts its element's sites in the structure's order.", "Our tests had no ²H. Where water or a CH₃, NH₃ or NH₄ group turns, a measured coupling is an average, and can be far smaller.", "The remaining notes are on the crystal's structure and ground state.", "The gap in r²SCAN is typically 20 to 30% too narrow, by our tests."], "caution": "Some of these results are doubtful; see the notes after them.", "values": {"sites": {"K": {"Vzz_1e21_V_per_m2": 1.59, "asymmetry": 0.48, "Vzz_axis": "at 79° to its shortest bond (to O)", "isotope": "39K", "quadrupole_coupling_size_MHz": 2.31, "highest_NQR_line_MHz": 1.2}, "H1": {"Vzz_1e21_V_per_m2": 2.69, "asymmetry": 0.16, "isotope": "2H", "quadrupole_coupling_size_MHz": 0.186, "highest_NQR_line_MHz": 0.147}, "H2": {"Vzz_1e21_V_per_m2": 1.79, "asymmetry": 0.24, "isotope": "2H", "quadrupole_coupling_size_MHz": 0.124, "highest_NQR_line_MHz": 0.1}, "H3": {"Vzz_1e21_V_per_m2": 2.71, "asymmetry": 0.16, "isotope": "2H", "quadrupole_coupling_size_MHz": 0.188, "highest_NQR_line_MHz": 0.148}, "H4": {"Vzz_1e21_V_per_m2": 2.42, "asymmetry": 0.15, "isotope": "2H", "quadrupole_coupling_size_MHz": 0.167, "highest_NQR_line_MHz": 0.132}, "H5": {"Vzz_1e21_V_per_m2": 2.73, "asymmetry": 0.17, "isotope": "2H", "quadrupole_coupling_size_MHz": 0.189, "highest_NQR_line_MHz": 0.15}, "S1": {"Vzz_1e21_V_per_m2": 4.42, "asymmetry": 0.42, "isotope": "33S", "quadrupole_coupling_size_MHz": 7.42, "highest_NQR_line_MHz": 3.82}, "S2": {"Vzz_1e21_V_per_m2": 5.32, "asymmetry": 0.56, "isotope": "33S", "quadrupole_coupling_size_MHz": 8.92, "highest_NQR_line_MHz": 4.69}, "O1": {"Vzz_1e21_V_per_m2": 12.6, "asymmetry": 0.09, "isotope": "17O", "quadrupole_coupling_size_MHz": 7.79, "highest_NQR_line_MHz": 2.33}, "O2": {"Vzz_1e21_V_per_m2": 13.4, "asymmetry": 0.03, "isotope": "17O", "quadrupole_coupling_size_MHz": 8.3, "highest_NQR_line_MHz": 2.49}, "O3": {"Vzz_1e21_V_per_m2": 13.4, "asymmetry": 0.12, "isotope": "17O", "quadrupole_coupling_size_MHz": 8.3, "highest_NQR_line_MHz": 2.48}, "O4": {"Vzz_1e21_V_per_m2": 14.6, "asymmetry": 0.91, "isotope": "17O", "quadrupole_coupling_size_MHz": 9.06, "highest_NQR_line_MHz": 2.43}, "O5": {"Vzz_1e21_V_per_m2": 12.7, "asymmetry": 0.16, "isotope": "17O", "quadrupole_coupling_size_MHz": 7.85, "highest_NQR_line_MHz": 2.34}, "O6": {"Vzz_1e21_V_per_m2": 15.0, "asymmetry": 0.88, "isotope": "17O", "quadrupole_coupling_size_MHz": 9.29, "highest_NQR_line_MHz": 2.51}, "O7": {"Vzz_1e21_V_per_m2": -14.4, "asymmetry": 0.14, "isotope": "17O", "quadrupole_coupling_size_MHz": 8.89, "highest_NQR_line_MHz": 2.66}, "O8": {"Vzz_1e21_V_per_m2": 13.3, "asymmetry": 0.22, "isotope": "17O", "quadrupole_coupling_size_MHz": 8.24, "highest_NQR_line_MHz": 2.45}, "O9": {"Vzz_1e21_V_per_m2": 13.6, "asymmetry": 0.32, "isotope": "17O", "quadrupole_coupling_size_MHz": 8.39, "highest_NQR_line_MHz": 2.47}}}, "structure": {"cell": {"a": 7.213, "b": 13.502, "c": 8.48, "beta": 105.89}, "sites": [["K", "4e", 0.0942, 0.0291, 0.2756], ["H", "4e", 0.1633, 0.7271, 0.9678], ["H", "4e", 0.2998, 0.2234, 0.5498], ["H", "4e", 0.3751, 0.5707, 0.485], ["H", "4e", 0.4426, 0.2073, 0.2017], ["H", "4e", 0.4524, 0.1692, 0.715], ["S", "4e", 0.0155, 0.7027, 0.622], ["S", "4e", 0.4011, 0.5263, 0.2461], ["O", "4e", 0.0537, 0.1187, 0.9839], ["O", "4e", 0.0848, 0.6746, 0.7939], ["O", "4e", 0.1282, 0.2167, 0.405], ["O", "4e", 0.1993, 0.746, 0.5824], ["O", "4e", 0.2488, 0.5057, 0.1003], ["O", "4e", 0.2951, 0.5716, 0.3681], ["O", "4e", 0.4287, 0.2279, 0.6405], ["O", "4e", 0.4564, 0.0986, 0.274], ["O", "4e", 0.5013, 0.5654, 0.6763]], "relaxed_in": "r²SCAN", "starting_structure": "a calculated one from the Materials Project"}, "ground_state": {"method": "r²SCAN", "program": "dft", "energy_above_hull_meV_per_atom": 0, "magnetic_order": "none"}, "notes_on_the_results": {"notes": ["Where the asymmetry is near 1, Vzz's sign and axis say little."]}, "run_times": {"this_property": ["r²SCAN single point with electric field gradients (68 atoms, 48 k-points): 30 s on 16 vCPUs (AMD EPYC)."]}}